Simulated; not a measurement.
{"formula": "PdAuZn6", "space_group": "P4/mmm", "property": "electric field gradients and quadrupole couplings", "method": {"name": "r²SCAN", "program": "dft", "known_error": "In our tests on 74 crystals, 83 quadrupole couplings of various elements lay typically 10% from the measured ones, and within 25% four times in five, though small ones can be far off."}, "notes": ["Spin–orbit coupling is left out, which can move the gradients at and beside Au. In our tests it moved some heavy elements' by next to nothing, and Bi's in Bi₂Se₃ by over half."], "caution": "Some of these results are doubtful; see the notes after them.", "values": {"sites": null}, "structure": {"cell": {"a": 3.844, "c": 7.755}, "sites": [["Pd", "1a", 0, 0, 0], ["Au", "1b", 0, 0, 0.5], ["Zn", "1c", 0.5, 0.5, 0], ["Zn", "1d", 0.5, 0.5, 0.5], ["Zn", "4i", 0, 0.5, 0.2441]], "relaxed_in": "r²SCAN", "starting_structure": "a calculated one from the Alexandria database"}, "ground_state": {"method": "r²SCAN", "program": "dft", "energy_above_hull_meV_per_atom": 31, "magnetic_order": "none"}, "notes_on_the_results": {"notes": ["The gradients are for atoms at rest. Vzz is the tensor's principal value of largest size, in 10²¹ V/m², and η its asymmetry. C_Q is the size of eQVzz/h, for ¹⁹⁷Au, which has spin 3/2 and Q = +547 mb (Stone, IAEA, INDC(NDS)-0833, 2021). A site's number counts its element's sites in the structure's order. None is given as a value, since a gradient at Au didn't settle.", "The gradient at Au didn't settle, since its Vzz of about +0.44 changes by 0.16 on a coarser mesh of k-points.", "Vzz at other sites: Pd −0.19, Zn1 +2.09, Zn2 +0.54, Zn3 +1.29.", "At another element's site that isn't called unsure, a coarser mesh of k-points may change the gradient by up to a quarter, or by 0.04 × 10²¹ V/m² where it is small."]}, "run_times": {"this_property": ["r²SCAN single point with electric field gradients (8 atoms, 3,388 k-points, 800 eV cutoff): 31 s on 16 vCPUs (AMD EPYC).", "r²SCAN single point with electric field gradients (8 atoms, 1,568 k-points, 800 eV cutoff): 59 s on 4 vCPUs (AMD EPYC).", "Together these used 12 vCPU-minutes."]}}